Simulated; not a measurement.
{"formula": "BeO", "space_group": "P6_3mc", "property": "spontaneous polarisation and its reversal", "method": {"name": "r²SCAN, by the Berry phase along a path from a relaxed non-polar structure, at 0 K", "program": "The DFT code, with our own scripts for that structure, the path, the branch and the barrier", "known_error": "In our tests on 22 ferroelectric phases, the polarisation at 0 K was typically 28% from the one measured at finite temperature and usually too high, by half or more in all five with barriers under 5 meV per atom. At worst it was 6.6 times the measured one in SrBi₂Ta₂O₉ and 3.5 times in Sn₂P₂S₆, or 1.9 and 2.3 times other published values, which we took up only after seeing those misses. No measurement tests the barrier or the field."}, "notes": ["The polarisation is the change from the reference, a non-polar structure halfway to the reversed crystal, on the one branch that the Berry phase follows over 6 points of a path from there to the crystal, which are interpolated and not relaxed. It is the charge that this route carries, and one that moves other atoms, or turns whole molecules, can give another size or the opposite sign.", "The reference was relaxed with its symmetry held, and is given with its own axes, origin and order of sites.", "The shifts of the crystal's sites run from the reference to the crystal, and are measured from the mean of the O atoms.", "The ideal field comes from the path's steepest slope of the energy against the polarisation, with the whole crystal turning over at once. Real crystals switch at far lower fields, by moving the walls between domains, if they don't break down first.", "The remaining notes are on the crystal's structure and ground state.", "The gap in r²SCAN is typically 20 to 30% too narrow, by our tests."], "caution": "Some of these results are doubtful; see the notes after them.", "structure": {"cell": {"a": 2.69, "c": 4.37}, "sites": [["Be", "2b", "1/3", "2/3", 0], ["O", "2b", "1/3", "2/3", 0.3777]], "relaxed_in": "r²SCAN", "starting_structure": "a measured one from the Crystallography Open Database"}, "values": {"spontaneous_polarisation_μC_per_cm2": 124, "switching_barrier_upper_bound_meV_per_atom": 156, "polar_well_depth_upper_bound_meV_per_atom": 132, "ideal_switching_field_upper_bound_MV_per_cm": 81.9, "its_components_along_the_axes_μC_per_cm2": {"c": 124}, "quanta_between_branches_μC_per_cm2": {"c": 256}, "shifts_along_the_polarisation_Å": {"Be": 0.53, "O": 0.0}, "reference_band_gap_eV": 6.61, "reference_energy_above_the_crystal_meV_per_atom": 132, "reference_structure": {"space_group": "P6_3/mmc", "cell": {"a": 2.68, "c": 5.422}, "sites": [["Be", "2c", "1/3", "2/3", 0.25], ["O", "2d", "1/3", "2/3", 0.75]]}}, "ground_state": {"method": "r²SCAN", "program": "dft", "energy_above_hull_meV_per_atom": 0, "magnetic_order": "none"}, "notes_on_the_results": {"notes": ["The path has a hump, 55% of the way from the crystal to the reference. It may be far smaller or absent on a better path, and another route could be easier. Without the hump, the barrier would be the reference's own height.", "The path has a gap at every point that was calculated.", "Another reference, in space group Fm-3m, lies 504 meV per atom above the crystal. Its unrelaxed path's barrier is 504 meV per atom. It gives the same polarisation."]}, "run_times": {"this_property": ["The learned potential PET-OMat, screening of polarisation-switching paths (4 atoms, 2 paths): 11 s on 4 vCPUs (Intel Xeon).", "r²SCAN relaxation, 5 runs (4 atoms): from 1 s (405 k-points, 2 steps) to 12 s (336 k-points, 22 steps) on 4 vCPUs, summing to 31 s.", "r²SCAN single point, 2 runs: 1 s (2 atoms, 15×15×15 k-mesh) and 2 s (4 atoms, 1,400 k-points) on 4 vCPUs (AMD EPYC).", "r²SCAN single point with band energies, 5 runs: from 1 s (4 atoms, 405 k-points, bands at 148 k-points) to 2 s (2 atoms, 9×9×9 k-mesh, bands at 147 k-points) on 4 vCPUs (AMD EPYC), summing to 6 s.", "r²SCAN single point with Berry-phase polarisation, 13 runs (4 atoms): from 2 s (486 k-points) to 3 s (700 k-points) on 4 vCPUs (AMD EPYC), summing to 28 s.", "Together these used 5.3 vCPU-minutes."]}}